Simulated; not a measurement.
{"formula": "NaCdAcBr6", "space_group": "P-31c", "property": "Bader charges", "method": {"name": "r²SCAN+rVV10, with Bader's analysis of the density", "program": "our DFT code", "known_error": "In our tests on over 100 crystals, our DFT code's and VASP's mean charges of an element differed by 0.01 e in the median, and by about 0.3 e at most, in perchlorates, where our DFT code's match a calculation with all the electrons."}, "notes": ["A Bader charge is not an oxidation state: in a salt it's usually smaller, and in an alloy it also counts how the atoms share the space.", "Our own script averages the atoms' charges, and gives any maximum of the density on a bond between two like atoms of a non-metal or metalloid to those atoms.", "The values leave out spin–orbit coupling.", "The remaining notes are on the crystal's structure and ground state.", "The gap of a halide in r²SCAN+rVV10 is typically 25 to 35% too narrow, by our tests."], "values": {"mean_charges_e": {"Na": 0.88, "Cd": 1.09, "Ac": 2.19, "Br": -0.69}, "mean_basin_volumes_Å3": {"Na": 9.9, "Cd": 16.9, "Ac": 25.6, "Br": 40.6}}, "structure": {"cell": {"a": 7.313, "c": 12.893}, "sites": [["Na", "2b", 0, 0, 0], ["Cd", "2c", "1/3", "2/3", 0.25], ["Ac", "2d", "2/3", "1/3", 0.25], ["Br", "12i", 0.0276, 0.3557, 0.1233]], "relaxed_in": "r²SCAN+rVV10", "starting_structure": "a calculated one from the Alexandria database"}, "ground_state": {"method": "r²SCAN+rVV10", "program": "our DFT code", "energy_above_hull_meV_per_atom": 91, "magnetic_order": "none"}, "run_times": {"this_property": ["Our DFT code, r²SCAN+rVV10 single point with Bader charges (18 atoms, 75 k-points): 27 s on 16 vCPUs (Intel Xeon)."]}}